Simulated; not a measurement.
{"formula": "NbVPd2", "space_group": "P4/mmm", "property": "relaxed structure and formation energy", "method": {"name": "r²SCAN", "program": "dft", "known_error": "On magnetic metals in our tests, it missed measured formation enthalpies by 0.08 eV per atom and volumes by 2% on average. Its competing phases and elements may have used any of our builds. Put on one zero, their energies agreed within 0.13 meV per atom in nine of ten, but about one magnetic run in fifty ended in another state."}, "notes": ["A learned potential took the relaxation's first steps, and DFT finished it. No distortion of lower symmetry was looked for, except any that an order of spins or orbitals brings, so the crystal may be unstable against one.", "The hull is built from a list of measured and predicted phases of these elements, in the same method. Most of those were relaxed by a learned potential and then loosely by DFT, which in a few left the potential's cell as it was.", "In our tests the cohesive energies of 22 transition metals missed by 0.4 eV per atom on average, and a compound carries its elements' errors in proportion.", "The states at the Fermi level are averaged over about 0.1 eV.", "The formation energy is relative to bcc Nb, bcc V and fcc Pd (ferromagnetic in r²SCAN, unlike the real metal; the moments lower that metal by about 10 meV per Pd atom).", "Our list of phases has no other structure of this formula, so none was compared."], "caution": "Some of these results are doubtful; see the notes after them.", "structure": {"cell": {"a": 2.776, "c": 7.931}, "sites": [["Nb", "1a", 0, 0, 0], ["V", "1b", 0, 0, 0.5], ["Pd", "2h", 0.5, 0.5, 0.2616]], "relaxed_in": "r²SCAN", "before_relaxation": {"source": "a calculated one from the Alexandria database", "space_group": "P4/mmm", "cell": {"a": 2.76, "c": 8.061}, "sites": [["Nb", "1a", 0, 0, 0], ["V", "1b", 0, 0, 0.5], ["Pd", "2h", 0.5, 0.5, 0.2654]]}}, "values": {"formation_energy_eV_per_atom": -0.253, "energy_above_hull_meV_per_atom": 83, "cohesive_energy_eV_per_atom": 5.08, "band_gap_eV": 0.0, "states_at_fermi_level_per_eV_per_atom": 0.73, "unenhanced_sommerfeld_coefficient_mJ_per_K2_per_mol_of_atoms": 1.73, "density_g_per_cm3": 9.69, "volume_Å3_per_atom": 15.28, "magnetic_order": "antiferromagnetic", "kind_of_order_is_decided_in_this_method": true, "net_moment_μB_per_formula_unit": 0.0, "dimensions_of_bonding": 3, "is_polar": false, "nearest_neighbours_Å": {"V–Pd": 2.73, "Nb–Nb": 2.78}, "neighbours": {"Nb": "4 Nb at 2.78 Å and 8 Pd at 2.86 Å [cuboctahedron]", "V": "8 Pd at 2.73 Å and 4 V at 2.78 Å [cuboctahedron]", "Pd": "4 V at 2.73 Å, 4 Pd at 2.78 Å and 4 Nb at 2.86 Å [cuboctahedron]"}, "shortest_distances_of_other_pairs_Å": {"Nb–V": 3.97}, "lowest_mixture_of_other_formulas": [{"formula": "NbPd2", "space_group": "Immm", "share_of_atoms": 0.688, "formation_energy_eV_per_atom": -0.436, "structure_is_from": "the Materials Project"}, {"formula": "V5Pd", "space_group": "C2/m", "share_of_atoms": 0.25, "formation_energy_eV_per_atom": -0.126, "structure_is_by_analogy": true}, {"formula": "NbV2", "space_group": "P6_3/mmc", "share_of_atoms": 0.062, "formation_energy_eV_per_atom": -0.063, "structure_is_by_analogy": true}], "energy_above_that_mixture_meV_per_atom": 83}, "notes_on_the_results": {"notes": ["Only some starts reach its moments, and DFT often gives such a metal moments that the real one lacks, so this one's may not be real.", "In its magnetic order, a distortion strains the crystal by up to 0.4%, which is averaged out in the structure that is given."]}, "run_times": {"relaxation_and_ground_state": ["The learned potential PET-OMat, first guess at the structure, which DFT may not use (4 atoms): 7 s on 4 vCPUs (Intel Xeon).", "r²SCAN single point, 27 runs: from 4 s (4 atoms, 128 k-points, spin-polarised) to 52 s (16 atoms, 200 k-points, spin-polarised, light settings) on 4 vCPUs, summing to 7.9 min.", "r²SCAN single point, 3 runs (spin-polarised): from 16 s (16 atoms, 320 k-points, light settings) to 25 s (8 atoms, 1,728 k-points) on 16 vCPUs (AMD EPYC), summing to 64 s.", "r²SCAN relaxation, 4 runs (4 atoms, 588 k-points, spin-polarised): from 16 s (6 steps) to 27 s (5 steps) on 4 vCPUs, summing to 81 s.", "r²SCAN relaxation, 6 runs: from 10 s (8 atoms, 810 k-points, spin-polarised, 4 steps) to 40 s (8 atoms, 1,728 k-points, spin-polarised, 4 steps) on 16 vCPUs, summing to 1.9 min.", "r²SCAN single point with band energies (8 atoms, 1,728 k-points, bands at 304 k-points, spin-polarised): 35 s on 16 vCPUs (AMD EPYC).", "Together these used 94 vCPU-minutes."]}}